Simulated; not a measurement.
{"formula": "V3IrPt2", "space_group": "P4/mmm", "property": "magnetic ground state among collinear orders", "method": {"name": "r²SCAN", "program": "dft", "known_error": "On metals of V to Ni other than oxides and halides in our tests, it told rightly whether a magnet has a net moment or is an antiferromagnet in 82 of 96, made strong magnets' net moments 14% too large on average, and gave moments to 13 of 22 that have no magnetic order. Its competing phases and elements may have used any of our builds. Put on one zero, their energies agreed within 0.13 meV per atom in nine of ten, but about one magnetic run in fifty ended in another state."}, "notes": ["The moments are spins alone, and a site's is that within a sphere whose radius is about 0.4 of its atom's shortest bond.", "A label such as V1 counts that element's sites, in the structure's order.", "The values with spin–orbit coupling rest on a further run, with no atom moved and the spins started along c. All the others leave it out.", "Plain r²SCAN's moments in the antiferromagnetic metals that we tested were about right where the measured ones are large, but 1 to 2 μB too high where those are about 2 μB or less. Plain r²SCAN also gives moments, small or large, to many metals that have no magnetic order."], "caution": "Some of these results are doubtful; see the notes after them.", "values": {"magnetic_order": "antiferromagnetic", "kind_of_order_is_decided_in_this_method": true, "net_moment_μB_per_formula_unit": 0.0, "site_moments_μB": {"V1": [1.01, -1.01], "V2": [0.77, -0.77]}, "with_spin_orbit": {"sizes_of_spin_moments_μB": {"V": {"from": 0.77, "to": 1.02}}}, "without_it_on_the_same_k_points": {"sizes_of_spin_moments_μB": {"V": {"from": 0.79, "to": 1.04}}}, "list_of_orders": [{"order": "the ground state's order (spins opposed in all of the V1–V1 pairs at 2.70 Å, none of the V2–V2 pairs at 3.66 Å and none of the V1–V2 pairs at 3.88 Å)", "energy_meV_per_magnetic_atom": -16.4}, {"order": "spins opposed in all of the V1–V1 pairs at 2.70 Å, none of the V2–V2 pairs at 3.66 Å and all of the V1–V2 pairs at 3.88 Å (0.6 to 0.8 μB on V)", "energy_meV_per_magnetic_atom": -11.7}, {"order": "spins opposed in all of the V1–V1 pairs at 2.70 Å, all of the V2–V2 pairs at 3.66 Å and none of the V1–V2 pairs at 3.88 Å (0.6 to 0.9 μB on V)", "energy_meV_per_magnetic_atom": -11.5}, {"order": "no moments", "energy_meV_per_magnetic_atom": 0}]}, "structure": {"cell": {"a": 2.718, "c": 11.405}, "sites": [["V", "1a", 0, 0, 0], ["V", "2g", 0, 0, 0.34], ["Ir", "1d", 0.5, 0.5, 0.5], ["Pt", "2h", 0.5, 0.5, 0.1678]], "relaxed_in": "r²SCAN", "starting_structure": "a calculated one from the Alexandria database"}, "ground_state": {"method": "r²SCAN", "program": "dft", "energy_above_hull_meV_per_atom": 41}, "notes_on_the_results": {"notes": ["By their coarse meshes of k-points, the list's energies can be several meV off.", "Another structure of this formula, one from Alexandria in space group Imma, lies 9 meV per atom below the crystal.", "Spins are opposed in all of the V1–V1 pairs at 2.72 Å and in all of the V2–V2 pairs at 2.72 Å. The spins form alternating (110) layers, 1.9 Å apart.", "This is the lowest state found from 14 collinear starts. The list's distances and energies, per V, are from rougher runs with fewer k-points, on the structure relaxed from parallel spins. With the two compared states relaxed and with the full k-points, this state lies 20 meV per V below the state without moments. The list leaves out further states, from −4.7 up."]}}